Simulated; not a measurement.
{"material": "amorphous Si₆₉Mg₂₃B₈ oxynitride with 5% N", "nominal_atomic_percent": {"B": 2.98, "Mg": 8.56, "N": 3.14, "O": 59.66, "Si": 25.67}, "how_its_cells_were_made": "The learned potential PET-MAD-S 1.6 cooled 6 melts of about 99 atoms (starting temperature 3800 to 4300 K) at 110 to 120 K/ps, with its pressure corrected to DFT's, to 45% of their starting temperature, and then to 300 K in a few ps. VASP, in r²SCAN+rVV10 without spin, then relaxed each glass's atoms and volume at 0 K. Springs kept the hot anions from pairing. So fast a quench leaves more disorder than a real glass has, and the composition may really crystallise or unmix.", "cells": 6, "density": {"method": "The volume that VASP's r²SCAN+rVV10 gave after the learned potential's quench.", "known_error": "It was 4% from the measured density (root mean square) in 45 oxide glasses and dense films.", "g_per_cm3": 2.45}, "thermal_conductivity": {"method": "Calculated by the harmonic theory of Allen and Feldman, in r²SCAN+rVV10 without spin, by our plane-wave PAW DFT code. That relaxed each cell's atoms again at its volume, to 0.003 eV/Å, and found its force constants by perturbation theory, at 500 eV and Γ. They were interpolated to 4×4×4 wavevectors, with the long-ranged forces of the Born charges. A mode's diffusivity sums its couplings to the others by the heat flux, and we gave that sum's delta function a Gaussian's standard deviation of 1.5 to 1.6 meV, which is four spacings of the lower half of the modes. The modes have Bose–Einstein statistics, and the structure is frozen at every temperature. Anharmonicity, the long free paths of sound waves, any electrons' heat and a film's interfaces are left out.", "known_error": "It usually reads low, and it failed its check on films. For about 55 bulk oxide glasses at room temperature, it gave a median 0.8 of the measured value, and 0.65 to 1.1 for eight in ten. About a quarter of those were measured as diffusivities, which we multiplied by our own heat capacities. For 19 oxide and nitride films the median was 0.8 too, but that range was 0.5 to 1.6, and it predicted the changes between one laboratory's films no better than assuming none. In–Zn and In–Ga–Zn oxides read 0.45 to 0.75, and no oxide of Hf or Zr could be checked. Other temperatures are nearly unchecked, and the cold values can be much lower still, as Si₃N₄'s was at 100 K.", "numerical_tests": "In tests on three to fourteen oxide cells each, other k-points, a higher cutoff or HSE06 moved the value at 300 K by under 2%. Twice the atoms moved Al₂O₃'s by 2%, and SiO₂'s by −1 ± 8%. VASP's force constants, with our own sum, agreed within 3% in two cells.", "at_300_k_w_per_m_k": 0.925, "its_standard_error_over_the_cells": 0.02, "by_cell_at_300_k_w_per_m_k": {"1": 0.912, "2": 1.01, "3": 0.863, "4": 0.904, "5": 0.906, "6": 0.953}, "thermal_diffusivity_at_300_k_mm2_per_s": 0.488, "by_temperature_w_per_m_k": {"100 K": 0.442, "150 K": 0.63, "200 K": 0.762, "250 K": 0.855, "300 K": 0.925, "400 K": 1.02, "500 K": 1.08, "600 K": 1.11}}, "minimum_thermal_conductivity": {"method": "Cahill and Pohl's formula, for comparison, with the speeds of sound from Voigt's averages of VASP's r²SCAN+rVV10 elastic constants. For those a learned potential proposed how the ions follow a strain.", "known_error": "For about 75 oxides and nitrides, the value at 300 K was a median 1.0 times the measured one, and 0.7 to 1.6 for eight in ten. Such cells' Young's moduli average about a fifth under the measured ones, so the speeds are probably a tenth low.", "longitudinal_and_transverse_speeds_km_per_s": [5.96, 3.51], "at_300_k_w_per_m_k": 1.1, "at_high_temperature_w_per_m_k": 1.3}, "thermodynamics": {"method": "Our harmonic sums over the same r²SCAN+rVV10 modes of our DFT code, at constant volume.", "known_error": "They weren't checked against measurements. They leave out anharmonicity, expansion, the glass transition and the configurational entropy.", "heat_capacity_j_per_g_k": {"100 K": 0.272, "150 K": 0.433, "200 K": 0.568, "250 K": 0.681, "300 K": 0.774, "400 K": 0.914, "500 K": 1.01, "600 K": 1.07}, "vibrational_entropy_at_300_k_j_per_k_and_mole_of_atoms": 14.2, "zero_point_energy_mev_per_atom": 101.0}, "vibrations": {"method": "Our sums over the same harmonic r²SCAN+rVV10 modes and Allen–Feldman diffusivities of our DFT code, with the cells pooled. A participation ratio is 1 where all atoms share a mode's energy equally.", "known_error": "They weren't checked against measurements. In four cells of various glasses, VASP's wavenumbers agreed within about 5 cm⁻¹ (root mean square). So small a cell describes the lowest band poorly, and overstates a localised mode's participation ratio.", "columns": ["per cent of the modes", "their mean diffusivity in mm²/s", "per cent of the conductivity at 300 K", "their mean participation ratio at Γ", "per cent of the infrared intensity at Γ, by the Born charges of every cell"], "by_wavenumber_per_cm": {"0 to 100": [5.2, 0.892, 15.6, 0.45, 0.2], "100 to 200": [12.3, 0.677, 26.8, 0.46, 1.1], "200 to 300": [12.9, 0.556, 21.5, 0.44, 2.2], "300 to 400": [13.0, 0.459, 16.0, 0.47, 4.8], "400 to 500": [11.6, 0.357, 9.7, 0.46, 9.5], "500 to 600": [7.7, 0.273, 4.1, 0.35, 5.8], "600 to 700": [5.9, 0.239, 2.2, 0.3, 4.1], "700 to 800": [5.7, 0.215, 1.5, 0.26, 4.6], "800 to 900": [4.5, 0.11, 0.5, 0.17, 6.1], "900 to 1000": [5.4, 0.123, 0.5, 0.12, 17.8], "1000 to 1100": [7.1, 0.182, 0.7, 0.16, 22.5], "1100 to 1200": [5.6, 0.248, 0.6, 0.16, 12.2], "1200 to 1300": [1.6, 0.145, 0.1, 0.07, 3.1], "1300 to 1400": [0.6, 0.088, 0.0, 0.04, 2.1], "1400 to 1500": [0.6, 0.096, 0.0, 0.02, 3.2], "1500 to 1600": [0.1, 0.022, 0.0, 0.02, 0.2], "1600 to 1700": [0.1, 0.051, 0.0, 0.02, 0.3]}}, "dielectric_response": {"method": "Perturbation theory in r²SCAN+rVV10 by our DFT code, on a shifted 2×2×2 mesh, with the ions' part from the harmonic modes at Γ. One soft mode can dominate that part in a cell, so these are medians over every cell.", "known_error": "These weren't themselves checked against measurements. In 356 oxide cells both constants were a median 2% above those of a method in VASP, whose static constant erred by about 25% against measured oxides. That one was 1.6 to 1.8 times too high for five of nine films with much La or Zr, and only 0.4 to 0.6 of the four highest measured constants, those of Nb₂O₅, SrTa₂O₆, LaLuO₃ and a bismuth borate.", "electronic_dielectric_constant": 2.37, "static_dielectric_constant": 5.47, "mean_born_charges_e": {"B": 2.19, "Mg": 2.01, "N": -1.94, "O": -1.66, "Si": 3.18}}, "run_times": ["r²SCAN+rVV10 relaxation, perturbation theory with a field and Allen–Feldman sums in our DFT code, 6 runs (97 to 102 atoms): 366 to 517 s each on 16 vCPUs (AMD EPYC)."]}